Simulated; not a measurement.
{"formula": "Ba4Ir6O19", "space_group": "I23", "property": "magnetic ground state among collinear orders", "method": {"name": "r²SCAN", "program": "The DFT code, and the DFT code for spin–orbit coupling, in r²SCAN's locally collinear form", "known_error": "On oxides and halides that come out as metals without a U in our tests, it told rightly whether a magnet has a net moment or is an antiferromagnet in 25 of 44, and gave moments to 32 of 38 that have no magnetic order. Its competing phases and elements may have used one too. Put on one zero, their energies agreed within 0.13 meV per atom in nine of ten, but about one magnetic run in fifty ended in another state."}, "notes": ["The moments are spins alone, and a site's is that within a sphere whose radius is about 0.4 of its atom's shortest bond. That holds only a third to three quarters of a 4d or 5d ion's spin.", "A label such as O2 counts that element's sites, in the structure's order.", "The values with spin–orbit coupling rest on a further run, with no atom moved and the spins started along c. All the others leave it out.", "Without a U, r²SCAN can turn an insulating oxide or halide with moments into a metal.", "The magnetic orders were compared without spin–orbit coupling, which is strong on Ir, and can change which is lowest.", "r²SCAN can give a metal moments that are too large, or that the real one lacks, and can choose the wrong order."], "caution": "Some of these results are doubtful; see the notes after them.", "structure": {"cell": {"a": 9.435}, "sites": [["Ba", "8c", 0.1544, 0.1544, 0.1544], ["Ir", "12e", 0.1597, 0.5, 0], ["O", "2a", 0, 0, 0], ["O", "12d", 0.3634, 0, 0], ["O", "24f", 0.0093, 0.2962, 0.6533]], "relaxed_in": "r²SCAN", "starting_structure": "a guess, made by putting other elements into another crystal's structure, and relaxing or resizing it with learned potentials"}, "values": {"magnetic_order": "antiferromagnetic", "kind_of_order_is_decided_in_this_method": true, "net_moment_μB_per_formula_unit": 0.0, "site_moments_μB": {"Ir": [0.43, -0.43, 0.27, -0.27, 0.17, -0.17], "O2": [0.08, -0.08, 0.05, -0.05, 0.0], "O3": [0.12, -0.12, 0.04, -0.04]}, "with_spin_orbit": {"sizes_of_spin_moments_μB": {"Ir": {"from": 0.1, "to": 0.27}}}, "without_it_on_the_same_k_points": {"sizes_of_spin_moments_μB": {"Ir": {"from": 0.18, "to": 0.45}}}, "list_of_orders": [{"order": "spins opposed in none of the Ir–Ir pairs at 3.02 Å and all at 3.54 Å", "energy_meV_per_magnetic_atom": -8.9}, {"order": "the ground state's order (spins opposed in 1/3 of the Ir–Ir pairs at 3.02 Å and 5/6 at 3.54 Å)", "energy_meV_per_magnetic_atom": -8.0}, {"order": "no moments", "energy_meV_per_magnetic_atom": 0}]}, "ground_state": {"method": "r²SCAN", "program": "The DFT code, and the DFT code for spin–orbit coupling, in r²SCAN's locally collinear form", "energy_above_hull_meV_per_atom": 0}, "notes_on_the_results": {"notes": ["By their coarse meshes of k-points, the list's energies can be several meV off.", "Spins are opposed in half of the Ir–Ir pairs at 3.01 Å and in all at 3.55 Å. The spins form alternating (110) layers, 2.3 Å apart.", "This is the lowest state found from 13 collinear starts. The list's distances and energies, per magnetic atom, are from rougher runs with fewer k-points, on the structure relaxed from parallel spins. With the two compared states relaxed and with the full k-points, this state lies 7.8 meV per magnetic atom below the state without moments. The order that is lowest in the list has no final run to set against this one, so the pattern of the opposed spins is in doubt. The atoms that count as magnetic here are 2/3 of the Ir.", "Spin–orbit coupling takes the ground state's density of states at the Fermi level from 0.28 to 0.45 per eV per atom.", "By the formula's charges, its Ir has four 5d electrons, and in an octahedron spin–orbit coupling usually leaves such an ion with no moment (J = 0). So the real crystal may well have no moments on Ir, and no order of them. In our tests K₂OsBr₆ and Ba₂YIrO₆ kept their moments even with the coupling, though both are really non-magnetic (Warzanowski et al., doi:10.1103/PhysRevB.108.125120, 2023; and Hammerath et al., arXiv:1707.06027, 2017).", "The run with the coupling was started afresh, and also from larger moments. The starts ended within 0.1 meV per atom of each other, and the first is given. With the coupling, single spins ended up to 24° from their starting order and axis, so its changes include that.", "With spin–orbit coupling, Ir's spin density can point many ways within each atom, and r²SCAN has no unique form for that. The run with it takes the locally collinear form, which follows the spin's direction at each point. The gap and Ir's spin can depend strongly on that choice, and on the code. The projected form, which is the DFT code's default and takes only the spin along one axis, tends to give narrower gaps, and the multicollinear form wider ones. None is known to be the most accurate.", "The integral of the spin density's size, whatever its direction, is 2.31 μB per formula unit with the coupling and 3.87 without it."]}}